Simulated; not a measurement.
{"formula": "Mg2Si", "space_group": "Fm-3m", "property": "point defect", "of": {"defect": "Zn on Mg's site"}, "method": {"name": "HSE06 supercell at one k-point, with the atoms relaxed from where r²SCAN left them after a search in PBEsol, and corrected for its size, with r²SCAN's changes of energy in a larger supercell of 108 atoms", "program": "VASP 6.6.1, with our DFT code for the band gap and the permittivities, and pydefect 0.10.1 for the correction", "known_error": "This sort of defect wasn't checked systematically, but donors' levels deeper than 0.1 eV were 0.3 eV from measured ones on average, and anion vacancies' 0.5 eV; those tests had no larger supercell and no relaxation in the hybrid."}, "notes": ["An electron that might trap itself beside it wasn't sought. Only the nearest neighbours are listed, so longer bonds may be left out."], "caution": "The crystal's structure or ground state is in some doubt; see the notes after the results.", "values": {"host_band_gap_eV": 0.56, "stable_charges": [0], "transition_levels": []}, "structure": {"cell": {"a": 6.338}, "sites": [["Mg", "8c", 0.25, 0.25, 0.25], ["Si", "4a", 0, 0, 0]], "relaxed_in": "r²SCAN", "starting_structure": "a measured one from the Crystallography Open Database"}, "ground_state": {"method": "r²SCAN", "program": "our DFT code", "energy_above_hull_meV_per_atom": 0, "magnetic_order": "none"}, "notes_on_the_results": {"notes": ["Charges from +2 to −2 were calculated, in a supercell of 48 atoms whose images lie 11.0 Å apart. There, at one mean-value k-point, away from Γ, VASP relaxed 13 defect structures with PBEsol, and then, with r²SCAN, the best at each charge that the defect held. A relaxation stops, often at its first step in the second functional, once it is predicted to gain under 4 meV more in the first or 8 meV in the second, and that gain is counted. One that runs out of steps may have up to 50 meV left. The size correction (after Kumagai and Oba) uses a static permittivity of 19.7.", "VASP then relaxed the perfect cell and one of the defect's structures in HSE06, on the same lattice. The perfect cell's atoms hardly moved. The valence-band top is the perfect cell's highest level, moved by r²SCAN's step from its k-point to the true top, and the gap of 0.6 eV is HSE06's by our DFT code.", "With r²SCAN, VASP also relaxed the states that are stable or nearly so in a larger supercell, of 108 atoms whose images lie 14.2 Å apart, and corrected them likewise. That changed their energies by +0.01 eV at 0. HSE06 wasn't run in that cell, and its energies at those charges are given the same changes.", "The defect is neutral at every Fermi level, with no level found in the gap. No positive state was found to be stable in the gap. No negative state was found to be stable in the gap.", "Counting from the valence-band top, the study from r²SCAN's energies, in the same gap, has no level in the gap.", "At a charge of 0, it has 4 Si at 2.68 Å and 6 Mg at 3.13 Å, where Mg had 4 Si at 2.74 Å and 6 Mg at 3.17 Å.", "The defect's own relaxation in HSE06 gained 0.00 eV at 0.", "The remaining notes are on the crystal's structure and ground state.", "In r²SCAN, a gap as narrow as this crystal's is often half the real one, or less."]}, "run_times": {"this_property": ["Our DFT code, r²SCAN single point (3 atoms, 5×5×5 k-mesh): 4 s on 4 vCPUs (AMD EPYC).", "Our DFT code, HSE06 single point with band energies (3 atoms, 6×6×6 k-mesh, bands at 1 k-point): 7 s on 16 vCPUs (AMD EPYC).", "Our DFT code, r²SCAN single point with band energies (3 atoms, 7×7×7 k-mesh, bands at 4 k-points): 4 s on 4 vCPUs (AMD EPYC).", "Our DFT code, r²SCAN DFPT Γ-point phonons, permittivity and Born charges with their ground state (3 atoms, 6×6×6 k-mesh, 9×9×9 k-mesh for the density and further k-points of its own for the field's response): 16 s on 4 vCPUs (AMD EPYC).", "pydefect, finite-size charge corrections, 12 runs: 2 to 3 s each on 4 vCPUs (AMD EPYC), summing to 35 s.", "Its runs, timed or not, include those on the perfect crystal, and the semilocal search for the defect's structures."]}}